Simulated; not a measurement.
{"formula": "BaBAsO5", "space_group": "P3_121", "property": "Bader charges", "method": {"name": "r²SCAN, with Bader's analysis of the density", "program": "our DFT code", "known_error": "In our tests on over 100 crystals, our DFT code's and VASP's mean charges of an element differed by 0.01 e in the median, and by about 0.3 e at most, in perchlorates, where our DFT code's match a calculation with all the electrons."}, "notes": ["Sites are numbered by element in the order of the structure's list, and are given only where an element's atoms differ by 0.05 e or more.", "A Bader charge is not an oxidation state: in a salt it's usually smaller, and in an alloy it also counts how the atoms share the space.", "Our own script averages the atoms' charges, and gives any maximum of the density on a bond between two like atoms of a non-metal or metalloid to those atoms.", "The remaining notes are on the crystal's structure and ground state.", "The gap in r²SCAN is typically 20 to 30% too narrow, by our tests."], "values": {"mean_charges_e": {"Ba": 1.7, "B": 2.44, "As": 2.82, "O": -1.39}, "charges_of_unlike_sites_e": {"O1": -1.64, "O2": -1.4, "O3": -1.26}, "mean_basin_volumes_Å3": {"Ba": 23.7, "B": 1.2, "As": 7.9, "O": 15.5}}, "structure": {"cell": {"a": 7.32, "c": 7.122}, "sites": [["Ba", "3a", 0.3905, 0, "1/3"], ["B", "3a", 0.9037, 0, "1/3"], ["As", "3b", 0.3951, 0, "5/6"], ["O", "3b", 0.9715, 0, "5/6"], ["O", "6c", 0.1438, 0.3225, 0.023], ["O", "6c", 0.1508, 0.5845, 0.3151]], "relaxed_in": "r²SCAN", "starting_structure": "a measured one from the Crystallography Open Database"}, "ground_state": {"method": "r²SCAN", "program": "our DFT code", "energy_above_hull_meV_per_atom": 0, "magnetic_order": "none"}, "notes_on_the_results": {"notes": ["The remaining notes are on the crystal's structure and ground state.", "The crystal's relaxation began in space group P3_1 with 24 atoms in the primitive cell, and ended within 0.03 Å of the higher symmetry of space group P3_121."]}, "run_times": {"this_property": ["Our DFT code, r²SCAN single point with Bader charges (24 atoms, 150 k-points): 29 s on 16 vCPUs (AMD EPYC)."]}}